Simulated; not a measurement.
{"formula": "BaSnI4", "space_group": "C2/m", "property": "spin–orbit splittings at the band edges", "method": {"name": "r²SCAN with spin–orbit coupling", "program": "dft", "known_error": "In our tests on 11 semiconductors with no atom heavier than tellurium, r²SCAN's split-off energies were typically 5% under the measured ones (in Carrier and Wei, arXiv:cond-mat/0403409), while its gaps are usually too narrow, and its spin splittings have had only one test against measurement (Sakano et al., arXiv:1205.3005)."}, "notes": ["The bands, and so the gap, were made self-consistent with spin–orbit coupling, with no atom moved.", "The crystal has an inversion, which with time reversal keeps every level twofold, so no band's spins are split.", "Coordinates of k are in the reciprocal axes of the conventional cell.", "The remaining notes are on the crystal's structure and ground state.", "The gap of a halide in r²SCAN+rVV10 is typically 25 to 35% too narrow, by our tests.", "With spin–orbit coupling a gap in r²SCAN+rVV10 is usually too narrow, so it needn't be nearer the real one than the gap without."], "structure": {"cell": {"a": 16.257, "b": 4.757, "c": 8.39, "beta": 121.74}, "sites": [["Ba", "2a", 0, 0, 0], ["Sn", "2d", 0, 0.5, 0.5], ["I", "4i", 0.1299, 0, 0.4839], ["I", "4i", 0.3675, 0, 0.0565]], "relaxed_in": "r²SCAN+rVV10", "starting_structure": "a calculated one from the Alexandria database"}, "values": {"r²SCAN_gap_without_the_coupling_eV": 2.38, "r²SCAN_gap_with_the_coupling_eV": 2.25, "valence_top_at": "near k = (0.01, 0.32, 0)", "conduction_bottom_at": "zone-boundary point k = (1, 0, 0)", "valence_spin_splitting_meV": 0, "valence_spin_splitting_coefficient_α_eV_Å": 0, "conduction_spin_splitting_meV": 0, "conduction_spin_splitting_coefficient_α_eV_Å": 0}, "ground_state": {"method": "r²SCAN+rVV10", "program": "dft", "energy_above_hull_meV_per_atom": 66, "magnetic_order": "none"}, "notes_on_the_results": {"notes": ["Without the coupling, neither edge is a threefold level that lies clear of the other bands, so no split-off energy is given."]}, "run_times": {"this_property": ["r²SCAN single point, 2 runs (6 atoms): 15 s (45 k-points) and 17 s (135 k-points) on 4 vCPUs (Intel Xeon).", "r²SCAN single point with band energies, 3 runs (6 atoms, 45 k-points): from 12 s (bands at 15 k-points) to 38 s (bands at 87 k-points) on 4 vCPUs (Intel Xeon), summing to 69 s.", "r²SCAN+SOC single point with band energies (6 atoms, 45 k-points, with a search for the band edges over many further k-points): 13 s on 16 vCPUs (Intel Xeon).", "Together these used 10 vCPU-minutes."]}}